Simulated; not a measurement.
{"formula": "Tl3Ho2BiTe6", "space_group": "C2/m", "property": "effective masses", "method": {"name": "r²SCAN+rVV10 without spin–orbit coupling or phonons, as the bare bands' conductivity masses, averaged over each edge's carriers at 300 K", "program": "Our DFT code and BoltzTraP2 26.3.1", "known_error": "We have no test with 4f electrons in the core, and in our tests on two lead chalcogenides, of whose gaps spin–orbit coupling takes much, masses without it were about four times the measured ones or more."}, "notes": ["A carrier's mass is the harmonic mean over directions.", "The distance to the next band is the least at one k-point, among the states within 0.1 eV of the edge.", "Spin–orbit coupling on its heavy atoms can change the masses markedly.", "Real 4f levels, which are left out, can lie within the gap, and then take the place of a band edge.", "Coordinates of k are in the reciprocal axes of the conventional cell.", "The remaining notes are on the crystal's structure and ground state.", "Ho is calculated as trivalent, with its 4f electrons held in the core, so their moment and levels are left out. Its PAW file is pslibrary's, regenerated with an added f projector that was set by agreement with VASP.", "Without spin–orbit coupling, the gap in r²SCAN+rVV10 of a compound of Pb, Bi or Po can be far wider than the real one, as it is in PbTe and Bi₂Te₃."], "caution": "Some of these results are doubtful; see the notes after them.", "values": {"electron_mass_mₑ": 0.23, "electron_masses_by_direction_mₑ": {"along [10−1]": 0.11, "along b": 0.53, "at 5° from [101]": 0.57}, "electron_density_of_states_mass_mₑ": 0.32, "effective_density_of_conduction_states_at_300_K_per_cm3": 4.5e+18, "conduction_bottom_at": "zone-boundary point k = (0, 1, 0)", "distance_to_the_next_conduction_band_eV": 0.39, "hole_mass_mₑ": 0.29, "hole_masses_by_direction_mₑ": {"at 5° from c": 0.21, "at 5° from the normal to the bc plane": 0.33, "along b": 0.38}, "hole_density_of_states_mass_mₑ": 0.29, "effective_density_of_valence_states_at_300_K_per_cm3": 4e+18, "valence_top_at": "zone-boundary point k = (0, 0, 0.5)", "distance_to_the_next_valence_band_eV": 1.03}, "structure": {"cell": {"a": 7.681, "b": 13.312, "c": 8.415, "beta": 107.71}, "sites": [["Tl", "2a", 0, 0, 0], ["Tl", "4g", 0, 0.3344, 0], ["Ho", "4h", 0, 0.167, 0.5], ["Bi", "2d", 0, 0.5, 0.5], ["Te", "4i", 0.2323, 0, 0.717], ["Te", "8j", 0.2421, 0.3302, 0.7167]], "relaxed_in": "r²SCAN+rVV10", "starting_structure": "a calculated one from the Alexandria database"}, "ground_state": {"method": "r²SCAN+rVV10", "program": "our DFT code", "energy_above_hull_meV_per_atom": 6, "magnetic_order_without_4f_moments": "none"}, "notes_on_the_results": {"notes": ["Spin–orbit coupling, which is left out, may take much of so narrow a gap or invert it, which would make these masses false.", "The remaining notes are on the crystal's structure and ground state.", "A further run in VASP shows that spin–orbit coupling may open, close or invert a gap in the ground state."]}, "run_times": {"this_property": ["Our DFT code, r²SCAN+rVV10 single point with band energies, 6 runs (12 atoms, 4×4×4 k-mesh): from 18 s (bands at 55 k-points) to 43 s (bands at 279 k-points) on 16 vCPUs (Intel Xeon), summing to 3.4 min.", "BoltzTraP2, band interpolation and Boltzmann transport (12 atoms, 3 bands, 726 irreducible k-points): 36 s on 4 vCPUs (AMD EPYC).", "Together these used 57 vCPU-minutes."]}}